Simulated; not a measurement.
{"formula": "NaTlGeF6", "space_group": "P312", "property": "refractive index and optical absorption", "method": {"name": "r²SCAN by independent particles, moved to HSE06's gap, without excitons, local fields, phonons or spin–orbit coupling", "program": "dft", "known_error": "In our tests on 54 crystals with direct gaps over 1.2 eV, it missed the refractive index measured below the gap by 3% on average, while Abbe numbers were about a quarter too high, and absorption near the edge was often only half the measured."}, "notes": ["If p, d or f levels of Tl form a band edge, spin–orbit coupling mixes them, which can shrink the spread between polarisations.", "The onsets share the error of HSE06's gap. In our tests on ten halides of Tl or Pb, HSE06 without spin–orbit coupling missed the measured gap by 0.3 eV on average, either way.", "In our tests on five halides of Tl or Pb, HSE06's gap with the coupling was 0.4 to 1.0 eV narrower than the measured one.", "The remaining notes are on the crystal's structure and ground state.", "Without spin–orbit coupling, the gap in r²SCAN of a halide of Tl or Pb is typically about 10% too narrow.", "With spin–orbit coupling a gap in r²SCAN is usually too narrow, so it needn't be nearer the real one than the gap without."], "caution": "Some of these results are doubtful; see the notes after them.", "values": {"refractive_index_at_long_wavelengths": 1.49, "electronic_permittivity": 2.21, "refractive_index_at_589_nm": 1.5, "birefringence_at_long_wavelengths": 0.002, "birefringence_at_589_nm": 0.002, "abbe_number": 46, "onset_of_direct_absorption_at_1_per_μm_eV": 6.44, "onset_above_band_gap_eV": 0.17, "onset_of_direct_absorption_at_10_per_μm_eV": 6.64, "direct_absorption_at_589_nm_per_μm": 0, "efficiency_of_an_ideal_solar_cell_0.5_μm_thick_by_direct_absorption_percent": 0.0}, "structure": {"cell": {"a": 5.599, "c": 5.691}, "sites": [["Na", "1a", 0, 0, 0], ["Tl", "1d", "1/3", "2/3", 0.5], ["Ge", "1e", "2/3", "1/3", 0], ["F", "6l", 0.3961, 0.0746, 0.8184]], "relaxed_in": "r²SCAN", "starting_structure": "a calculated one from the Alexandria database"}, "ground_state": {"method": "r²SCAN", "program": "dft", "energy_above_hull_meV_per_atom": 25, "magnetic_order": "none"}, "notes_on_the_results": {"notes": ["Every transition is moved up by 0.79 eV, which makes the least direct gap 6.42 eV, as in HSE06. The band gap in HSE06 is 6.27 eV, and without phonons nothing is absorbed between the two.", "The transition across r²SCAN's least direct gap, at A, is allowed: its Kane energy 2|p|²/m is 3.25 eV, as a mean over polarisations (0.00 across c and 9.8 along c).", "Some polarisation reaches 1 per μm at 6.42 eV, and at 6.61 eV all of them do, a spread of 0.19 eV. By axis, it is first reached at 6.61 eV across c and 6.42 eV along c.", "Up to 13 eV, the mean ε₂, smoothed by 0.1 eV, has 5 peaks, of which the lowest in energy and the most prominent are 2.1 at 7.1 eV, 2.8 at 8.4 eV, 2.6 at 9.1 eV and 1.1 at 10.4 eV.", "Spin–orbit coupling, which is left out, narrows the least direct gap by 0.20 eV, and may move the onsets by as much."]}, "run_times": {"this_property": ["HSE06 single point with band energies (9 atoms, 4×4×4 k-mesh, bands at 2 k-points): 12 s on 16 vCPUs (AMD EPYC).", "r²SCAN single point with independent-particle optics (9 atoms, 5×5×5 k-mesh, 73 bands, k·p interpolation between the k-points): 23 s on 4 vCPUs (AMD EPYC).", "r²SCAN single point with independent-particle optics (9 atoms, 5×5×5 k-mesh, 1 k-point for the optics, 22 empty bands): 8 s on 4 vCPUs (AMD EPYC).", "Together these used 5.3 vCPU-minutes."]}}